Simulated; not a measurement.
{"formula": "PtCuIn4", "space_group": "P4/mmm", "property": "surface energy and work function", "of": {"face": "(0 0 1)", "terminations": ["Cu, with 2 In at 1.56 Å beneath it as cut", "2 In, with Pt at 1.62 Å beneath it as cut"]}, "method": {"name": "r²SCAN on a slab", "program": "dft", "known_error": "In our r²SCAN tests, work functions were 0.2 eV too low on average and up to 0.7 (37 faces of 16 crystals), and five elements' mean surface energies within 21% of measurement; compounds' are untested."}, "notes": ["The surface stress is rough: in our test on one face of a metal, it went from 0.8 to 1.9 N/m with the mesh and the thickness.", "The cut breaks 19.8 Cu–In (2.74 Å) and 9.9 In–In (3.12 Å) bonds per nm², for the two new faces together.", "The slab's two sides differ, so its energy and stress are their means, and any pair of numbers is in the order of the terminations.", "The slab is bare and stoichiometric. A learned potential (PET-OMat) chose its cut and starting positions, from which r²SCAN relaxed it, with its middle held. A reconstruction may have been missed, and no other thickness was tried.", "The values leave out spin–orbit coupling."], "values": {"mean_surface_energy_J_per_m2": 1.0, "work_function_eV": [4.1, 3.64], "mean_tensile_surface_stress_averaged_over_directions_N_per_m": -0.4, "outer_atoms_move_out_from_slab_middle_A": [{"Cu": -0.24}, {"In": -0.17}]}, "structure": {"cell": {"a": 4.495, "c": 6.35}, "sites": [["Pt", "1a", 0, 0, 0], ["Cu", "1d", 0.5, 0.5, 0.5], ["In", "4i", 0, 0.5, 0.2545]], "relaxed_in": "r²SCAN", "starting_structure": "a calculated one from the Alexandria database", "slab": {"atoms": 24, "thickness_A": 12.7, "surface_cell": {"a": 6.36, "b": 6.36, "gamma": 90.0}}}, "ground_state": {"method": "r²SCAN", "program": "dft", "energy_above_hull_meV_per_atom": 0, "magnetic_order": "none"}, "notes_on_the_results": {"notes": ["Relaxing forms new In–In bonds of 3.01 Å in place of severed ones, and doubles the face's cell.", "Another cut of this face gives 1.02 J/m²."]}, "run_times": {"this_property": ["The learned potential PET-OMat, first guess at the structure, which DFT may not use (6 atoms): 7 s on 4 vCPUs (Intel Xeon).", "The learned potential PET-OMat, screening and relaxations of candidate slabs, 3 runs (at most 112 atoms): from 38 s (1 face) to 4.2 min (13 faces) on 16 vCPUs, summing to 5.4 min.", "r²SCAN relaxation in a fixed cell, 5 runs (cell with vacuum): from 21 s (24 atoms, 36 k-points, 3 steps) to 53 s (36 atoms, 27 k-points, 4 steps) on 16 vCPUs, summing to 2.7 min.", "r²SCAN single point, 7 runs: from 12 s (12 atoms, 891 k-points) to 43 s (36 atoms, 65 k-points, cell with vacuum) on 16 vCPUs (AMD EPYC), summing to 3.4 min.", "r²SCAN single point, 2 runs (6 atoms): 19 s (1,755 k-points) and 40 s (1,638 k-points) on 4 vCPUs (AMD EPYC).", "Together these used 3.1 vCPU-hours.", "These runs were for 5 cuts of its faces together."]}}